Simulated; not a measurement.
{"formula": "C4H2O3", "space_group": "P2_12_12_1", "property": "lattice thermal conductivity", "of": {"temperature_K": 300}, "method": {"name": "the phonons' Boltzmann equation with three-phonon, four-phonon and isotope scattering, and wave-like tunnelling between branches, on forces from r²SCAN+rVV10", "program": "The DFT code, phono3py 4.13 and FourPhonon 1.3, with our own scripts for the force constants", "known_error": "In our tests near 300 K, some in PBEsol, crystals that were too anharmonic for this method or had imaginary modes came out at 0.3 to 4 times the measured value."}, "notes": ["Wavevectors q are in the reciprocal axes of the conventional cell.", "The remaining notes are on the crystal's structure and ground state.", "In a crystal of molecules, the gap in r²SCAN+rVV10 was typically 35 to 45% narrower than by G₀W₀ in our tests."], "caution": "Some of these results are doubtful; see the notes after them.", "structure": {"cell": {"a": 5.231, "b": 6.825, "c": 10.91}, "sites": [["C", "4a", 0.0573, 0.0499, 0.4762], ["C", "4a", 0.1222, 0.9403, 0.8359], ["C", "4a", 0.162, 0.1822, 0.2952], ["C", "4a", 0.1841, 0.019, 0.9436], ["H", "4a", 0.0491, 0.4562, 0.7179], ["H", "4a", 0.076, 0.1161, 1.0019], ["O", "4a", 0.0269, 0.6755, 0.1154], ["O", "4a", 0.0751, 0.514, 0.937], ["O", "4a", 0.1332, 0.2759, 0.2034]], "relaxed_in": "r²SCAN+rVV10", "starting_structure": "a measured one from the Crystallography Open Database"}, "values": {"conductivity_W_per_m_K": null}, "ground_state": {"method": "r²SCAN+rVV10", "program": "dft", "energy_above_hull_meV_per_atom": 284, "magnetic_order": "none"}, "notes_on_the_results": {"notes": ["The conductivity isn't settled, since the calculation gives its phonons a mean width of 33.0% of their frequencies, counting none as over 100%, which is too wide for the method, whose limit is 8%. That width may be the method's error, since the crystal has stiff bonds, with phonons up to 3280 cm⁻¹, and where such bonds swing, as in a molecular ion, this method can overstate four-phonon scattering. Without four-phonon scattering, whose calculated rates are unsure once they are so high, the mean width would be 6.5%. The fitted force constants give no imaginary phonon.", "Much of the heat would pass by tunnelling between modes, which this method overestimates in a crystal of weakly bound layers, chains or molecules. The solution itself came to 1.54 W/(m K), as a mean over directions. That and the figures below may be far off, and count as no values. In our tests, crystals that were too anharmonic mostly came out at 0.4 to 0.9 times their measured conductivities, but CuI at 4 times. The force constants were fitted to the forces in 70 randomly displaced supercells, with Born charges found by perturbation theory with r²SCAN.", "By direction, the solution came to 1.54 W/(m K) along a, 0.89 along b and 2.18 along c. The lowest isn't settled, since much of it is tunnelling between modes, which this method overestimates across weakly bound layers or chains. The middle principal value, 1.54, may be too high, since 94% of it is tunnelling between modes, which this method overestimates across weakly bound chains or molecules.", "The heat capacity is 1.74 MJ/(m³ K). In displacements as large as classical thermal motion's, the cubic forces are 13% of the harmonic ones. The strongest bonds set that figure, which says little of a loosely held atom. Over all the modes, most of which carry little heat, the phonons' widths are on average 33.0% of their frequencies, and would be 6.5% without four-phonon scattering. Four-phonon collisions make 62% of the scattering of those that carry the heat.", "Half of the heat is carried by phonons below 32 cm⁻¹, and nine tenths below 78, in a spectrum that reaches 3280 and whose widest gap runs from 1872 to 3252. Half is carried by free paths of over 1.0 nm, in modes that hold 1.1% of the heat capacity. Half is carried by phonons that are faster than 1.6 km/s, and half by those that live longer than 0.67 ps. These medians follow whichever modes still carry the heat, so more scattering can raise them.", "By frequency, in steps of 20 cm⁻¹ from zero, the shares of the heat are 21, 43, 18, 8, 4 and 2%, with 4% above 120. By branch, counted from the lowest at each wavevector, the first 6 carry 30, 23, 17, 3, 9 and 2%, and the other 102 together 17%.", "These are the 8 modes with the largest shares of the heat on this mesh of 147 wavevectors, each with its number of equivalent wavevectors, its frequency, speed and lifetime, and their joint share: branch 3 at q = (1/7, 0, 0), ×2, 32 cm⁻¹, 3.2 km/s, 1.4 ps, 5.1%; branch 2 at q = (1/7, 0, 0), ×2, 17 cm⁻¹, 1.7 km/s, 4.6 ps, 4.9%; branch 3 at q = (0, 1/7, 0), ×2, 22 cm⁻¹, 3.1 km/s, 1.8 ps, 4.3%; branch 2 at q = (1/7, 0, 1/3), ×4, 28 cm⁻¹, 1.9 km/s, 1.6 ps, 4.1%; branch 1 at q = (0, 1/7, 1/3), ×4, 19 cm⁻¹, 1.7 km/s, 2.0 ps, 3.9%; branch 2 at q = (1/7, 1/7, 0), ×4, 22 cm⁻¹, 1.8 km/s, 1.6 ps, 2.9%; branch 5 at q = (1/7, 0, 1/3), ×4, 48 cm⁻¹, 2.3 km/s, 0.77 ps, 2.6%; branch 1 at q = (0, 0, 1/3), ×2, 14 cm⁻¹, 1.5 km/s, 2.5 ps, 2.5%. The modes nearest Γ also stand for the longer waves that the mesh misses, so their shares, and those of the lowest frequencies, depend on the mesh. The four-phonon rates are sampled at random, so the lifetime and share of a mode that is scattered mostly that way can be far off.", "It would be 12% higher without four-phonon scattering, the same with one isotope of each element, and the same by relaxation times, which treat every collision as resisting the flow. Tunnelling between modes gives 95% of it, or 1.5 W/(m K), which is left out of the shares of the heat above. Tunnelling isn't calculated again for any figure in grains, with one isotope or without four-phonon scattering. In grains of 100 nm, whose walls scatter every phonon, it is 1.53 W/(m K), or 99% as much.", "At 300 K its phonons are strongly damped. Heat then also shifts their frequencies, which is left out, and can change the value by a third or more. The widths and the four-phonon share may be too high, and the conductivity too low, since the crystal has stiff bonds, with phonons up to 3280 cm⁻¹, and where such bonds swing, as in a molecular ion, this method can overstate four-phonon scattering. Hydrogen's zero-point motion is large, and its effect on the force constants is left out. In our test, r²SCAN gave LiH 1.5 times its measured conductivity, and NaH 3 times a pressed pellet's.", "In its harmonic spectrum, by frozen waves, a mode at Γ or on the zone's boundary is too soft, beside the calculation's noise, to be sure of its frequency or that it's real.", "The remaining notes are on the crystal's structure and ground state.", "Its volume ends 6% smaller than in the measured structure from which it began. The calculation leaves out thermal and zero-point expansion."]}, "run_times": {"this_property": ["Drawing of randomly displaced supercells: 4 s on 4 vCPUs (AMD EPYC).", "r²SCAN+rVV10 single point, 74 runs: from 18 s (108 atoms, 4 k-points) to 1.9 min (180 atoms, 6 k-points) on 16 vCPUs, summing to 53 min.", "r²SCAN DFPT permittivity and Born charges with their ground state (36 atoms, 36 k-points): 2.1 min on 16 vCPUs (AMD EPYC).", "phono3py and FourPhonon, phonon Boltzmann transport with three-phonon scattering and randomly sampled four-phonon processes, after a fit of force constants to given forces (36 atoms, 147 three-phonon q-points): 12 min on 16 vCPUs (AMD EPYC).", "Together these used 18 vCPU-hours."]}}